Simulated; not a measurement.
{"formula": "Ba2Pd4AgIn3", "space_group": "P-4m2", "property": "orbital make-up of the electronic states", "method": {"name": "r²SCAN, with Löwdin's projections of the states", "program": "our DFT code", "known_error": "In our tests on 61 crystals, our DFT code and VASP agreed within 0.05 eV on a centre and 1 point on a share nine times in ten, but another choice of orbitals often changes a share by 10 to 60% of itself, and typically moves a centre by 0.1 eV, or by 0.3 for an early metal's d and 0.7 for a metal's p."}, "notes": ["Our DFT code projects the states on free atoms' orbitals, made orthogonal by Löwdin's method, and our own script averages over energy, so counts and shares are approximate.", "A shell's centre is the mean energy of the middle 80% of its filled states, over all its element's atoms, and its marks are the means around their 10% and 90% points. Its count includes its share of the bonds, so a formally empty shell has one too.", "Energies are from the Fermi level, and states are counted down to −12 eV, or −17 for Ba 5p, In 5s and In 5p. A shell may have gaps between its marks, so its centre is a mean and needn't be a level. Weight in a distant band can pull a mark far out, and the centre too.", "Densities of states are of both spins, and are converged to about 5%, except beside narrow peaks and in dips. Those at the Fermi level are averaged over about 0.1 eV, so beside a steep edge they take in its tail.", "The rest of the states lies in shells that aren't named, such as most elements' outer s, or in no orbital, as between the atoms. Most metals' empty p shells aren't projected on, so their neighbours' counts and shares take in part of that weight.", "The empty d shell of Ba is projected on for the shares, and not for the counts.", "The d shell of Ba is wide enough to take in part of the neighbours' states, so its weight at the Fermi level can be too high.", "These states are calculated without spin–orbit coupling, which would split Ba 5p and In 5p."], "values": {"filled_shells": {"Ba 5p": {"electrons_per_atom": 6.0, "centre_eV": -13.68, "lower_mark_eV": -13.8, "upper_mark_eV": -13.3}, "Pd 4d": {"electrons_per_atom": 9.5, "centre_eV": -2.79, "lower_mark_eV": -3.9, "upper_mark_eV": -1.9}, "Ag 4d": {"electrons_per_atom": 9.9, "centre_eV": -4.6, "lower_mark_eV": -4.9, "upper_mark_eV": -2.9}, "In 5s": {"electrons_per_atom": 1.4, "centre_eV": -5.57, "lower_mark_eV": -6.9, "upper_mark_eV": -1.4}, "In 5p": {"electrons_per_atom": 2.2, "centre_eV": -2.37, "lower_mark_eV": -5.4, "upper_mark_eV": -0.3}}, "states_at_the_fermi_level_per_eV_per_atom": 0.48, "mean_states_per_eV_per_atom_in_ranges_from_the_fermi_level": {"−1.5 to 0 eV": 0.42, "−0.3 to 0 eV": 0.45, "0 to 0.3 eV": 0.52, "0 to 1.5 eV": 0.54}, "shares_at_the_fermi_level_percent": {"In 5p": 44, "Ba 5d": 21, "Pd 4d": 16, "In 5s": 5, "Ag 4d": 1, "the rest": 13}, "states_at_the_fermi_level_per_eV_per_atom_of_its_element": {"Ba 5d": 0.51, "Pd 4d": 0.19, "Ag 4d": 0.041, "In 5s": 0.076, "In 5p": 0.71}}, "structure": {"cell": {"a": 4.771, "c": 10.694}, "sites": [["Ba", "2g", 0, 0.5, 0.2469], ["Pd", "1a", 0, 0, 0], ["Pd", "1b", 0.5, 0.5, 0], ["Pd", "2g", 0, 0.5, 0.6308], ["Ag", "1c", 0.5, 0.5, 0.5], ["In", "1d", 0, 0, 0.5], ["In", "2g", 0, 0.5, 0.8834]], "relaxed_in": "r²SCAN", "starting_structure": "a calculated one from the Alexandria database"}, "ground_state": {"method": "r²SCAN", "program": "our DFT code", "energy_above_hull_meV_per_atom": 49, "magnetic_order": "none"}, "notes_on_the_results": {"notes": ["Within 1.5 eV of the Fermi level the density of states, per eV and atom and averaged over about 0.1 eV, is highest (0.61) at +0.90 eV. Within 1.5 eV of the Fermi level it is lowest (0.27) at −1.10 eV."]}, "run_times": {"this_property": ["Our DFT code, r²SCAN single point with density of states, 2 runs (10 atoms, 256 k-points, 1,176-point k-mesh for the density of states): 44 to 54 s each on 16 vCPUs (AMD EPYC).", "Of these, the runs added for the analysis of the shells (methods run: r²SCAN) used 14 vCPU-minutes.", "Of these, the runs added for the analysis of the Fermi level (methods run: r²SCAN) used 12 vCPU-minutes.", "A calculation may also rest on runs that weren't added for it."]}}